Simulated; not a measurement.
{"formula": "Hf6RuGa2", "space_group": "P-62m", "property": "optical response and colour of a metal", "method": {"name": "r²SCAN", "program": "dft", "known_error": "In our tests on 21 metals, its reflectance near 633 nm missed the measured one by 4 percentage points in the median, but by 19 to 28 in copper, TiN and AuAl₂, and in an earlier test by 38 in VN."}, "notes": ["The spectrum is that of independent particles, without local fields or spin–orbit coupling. The free electrons' damping isn't calculated, but taken as 0.1 eV. The transitions between bands are smeared by 0.1 eV, and their lifetimes, which would smooth peaks and dips, are left out.", "A reflectance is a flat surface's at normal incidence, and the colour is that of its mirror reflection in daylight. They and ε are means over polarisations. The film is free-standing and has that mean ε, and the sunlight is AM1.5G. The sphere is far smaller than the wavelength, and a value for a range is a mean over photon energy. The dip is the lowest clear local minimum from 390 to 750 nm, and its place is only rough.", "The lowest plasmon is taken as the first energy at which ε₁ rises through zero with an ε₂ under 2, or under 5 if that zero is sharp. The strongest peak of energy loss can lie far higher. Over 8 eV ε₁ often grazes zero, so the plasmon can be many eV wide, and another zero could have counted. Its energy hasn't been tested against measurement."], "structure": {"cell": {"a": 7.832, "c": 3.315}, "sites": [["Hf", "3f", 0.3994, 0, 0], ["Hf", "3g", 0.7387, 0, 0.5], ["Ru", "1a", 0, 0, 0], ["Ga", "2d", "1/3", "2/3", 0.5]], "relaxed_in": "r²SCAN", "starting_structure": "a calculated one from the Alexandria database"}, "values": {"unscreened_plasma_energy_of_free_electrons_eV": 3.68, "least_unscreened_plasma_energy_over_polarisations_eV": 2.6, "polarisation_of_plasmon_and_onset": "along c", "lowest_plasmon_eV": 18.28, "interband_onset_eV": null, "reflectance_percent": {"450 nm": 50, "550 nm": 47, "633 nm": 48, "650 nm": 50}, "permittivity_at_633_nm": {"ε1": 2.1, "ε2": 16}, "dip_in_reflectance": {"wavelength_nm": 570, "reflectance_percent": 46}, "interband_ε2": {"0.5 eV": 73, "0.75 eV": 48, "1 eV": 30, "1.25 eV": 26, "1.5 eV": 20, "2 eV": 16, "3 eV": 16, "5 eV": 10}, "colour_CIELAB": {"L*": 74, "a*": 1, "b*": -3, "C*": 3}, "sunlight_absorbed_by_an_opaque_piece_percent": 44, "daylight_through_a_10_nm_film_percent": 27, "width_of_hyperbolic_range_eV": 0.0, "absorption_of_a_small_sphere_in_water_um2_per_um3": {"400 to 700 nm": 14, "700 to 1350 nm": 5.7}, "mean_interband_ε2_from_800_to_2500_nm": 36}, "ground_state": {"method": "r²SCAN", "program": "dft", "energy_above_hull_meV_per_atom": 69, "magnetic_order": "none"}, "notes_on_the_results": {"notes": ["The free electrons' plasma energy is 3.68 eV (2.6 across c and 5.2 along c). The plasmon is given for light polarised along c, where the crystal conducts best. That polarisation's ε₁ first rises through zero at 2.03 eV, but with an ε₂ of 13 that is too damped to count as a plasmon. The lowest zero that is sharp, or has little loss, is the plasmon at 18.28 eV.", "For light polarised along c, the ε₂ of the transitions between bands is already over 1 at 0.3 eV, the lowest energy that is looked at, so no onset is given. A clear window, in which it stays under 1 just above the plasmon, is looked for only where the plasmon lies under 5 eV.", "At 633 nm, by axis, ε is 3.8 + 18i across c and −1.3 + 13i along c.", "The absorption of a small sphere of it in water has no strong, clear peak between 0.5 and 5 eV, but rises to 49 μm² per μm³ by 5 eV. The sphere's plasmon needs ε₁ near −3.5 and a small ε₂.", "From 1.00 eV to 2.02 eV, ε₁ is negative for one polarisation and positive for another, and that is the widest of several such stretches. But to count as hyperbolic it has to be larger in size than ε₂ in both, and no such range is 0.05 eV wide. Within that stretch it comes nearest at 1.64 eV, where ε is 4.4 + 21i across c and −7.1 + 15i along c."]}, "run_times": {"this_property": ["r²SCAN single point with independent-particle optics (9 atoms, 468 k-points, 190 bands, k·p interpolation between the k-points): 3.4 min on 4 vCPUs (Intel Xeon)."]}}